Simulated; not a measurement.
{"formula": "BaB2S3O13", "space_group": "Pnma", "property": "electric field gradients and quadrupole couplings", "method": {"name": "r²SCAN", "program": "dft", "known_error": "In our tests on 74 crystals, 83 quadrupole couplings of various elements lay typically 10% from the measured ones, and within 25% four times in five, though small ones can be far off."}, "notes": ["The gradients are for atoms at rest. Vzz is the tensor's principal value of largest size. A coupling is the size of eQVzz/h, for the isotope's tabulated quadrupole moment Q (Stone, IAEA, INDC(NDS)-0833, 2021). A site's number counts its element's sites in the structure's order.", "The remaining notes are on the crystal's structure and ground state.", "The gap in r²SCAN is typically 20 to 30% too narrow, by our tests."], "values": {"sites": {"Ba": {"Vzz_1e21_V_per_m2": -1.71, "asymmetry": 0.67, "isotope": "137Ba", "quadrupole_coupling_size_MHz": 9.79, "highest_NQR_line_MHz": 5.25}, "B": {"Vzz_1e21_V_per_m2": -0.73, "asymmetry": 0.32, "Vzz_axis": "towards a neighbouring O", "isotope": "11B", "quadrupole_coupling_size_MHz": 0.717, "highest_NQR_line_MHz": 0.365}, "S1": {"Vzz_1e21_V_per_m2": 5.67, "asymmetry": 0.77, "isotope": "33S", "quadrupole_coupling_size_MHz": 9.52, "highest_NQR_line_MHz": 5.21}, "S2": {"Vzz_1e21_V_per_m2": -5.24, "asymmetry": 0.55, "isotope": "33S", "quadrupole_coupling_size_MHz": 8.79, "highest_NQR_line_MHz": 4.61}, "O1": {"Vzz_1e21_V_per_m2": 12.0, "asymmetry": 0.01, "isotope": "17O", "quadrupole_coupling_size_MHz": 7.44, "highest_NQR_line_MHz": 2.23}, "O2": {"Vzz_1e21_V_per_m2": 13.4, "asymmetry": 0.16, "isotope": "17O", "quadrupole_coupling_size_MHz": 8.29, "highest_NQR_line_MHz": 2.48}, "O3": {"Vzz_1e21_V_per_m2": 10.3, "asymmetry": 0.6, "isotope": "17O", "quadrupole_coupling_size_MHz": 6.4, "highest_NQR_line_MHz": 1.81}, "O4": {"Vzz_1e21_V_per_m2": 15.7, "asymmetry": 0.5, "isotope": "17O", "quadrupole_coupling_size_MHz": 9.74, "highest_NQR_line_MHz": 2.8}, "O5": {"Vzz_1e21_V_per_m2": 15.9, "asymmetry": 0.47, "isotope": "17O", "quadrupole_coupling_size_MHz": 9.87, "highest_NQR_line_MHz": 2.85}, "O6": {"Vzz_1e21_V_per_m2": 16.3, "asymmetry": 0.32, "isotope": "17O", "quadrupole_coupling_size_MHz": 10.1, "highest_NQR_line_MHz": 2.96}, "O7": {"Vzz_1e21_V_per_m2": 12.9, "asymmetry": 0.11, "isotope": "17O", "quadrupole_coupling_size_MHz": 8.0, "highest_NQR_line_MHz": 2.39}, "O8": {"Vzz_1e21_V_per_m2": 13.0, "asymmetry": 0.24, "isotope": "17O", "quadrupole_coupling_size_MHz": 8.06, "highest_NQR_line_MHz": 2.39}}}, "structure": {"cell": {"a": 17.283, "b": 12.519, "c": 4.438}, "sites": [["Ba", "4c", 0.2166, 0.25, 0.0256], ["B", "8d", 0.0816, 0.6502, 0.5624], ["S", "4c", 0.0449, 0.25, 0.6381], ["S", "8d", 0.1497, 0.564, 0.0566], ["O", "4c", 0.0473, 0.25, 0.96], ["O", "4c", 0.1218, 0.25, 0.5081], ["O", "4c", 0.3813, 0.25, 0.0319], ["O", "8d", 0.0013, 0.1526, 0.5199], ["O", "8d", 0.0808, 0.6067, 0.8793], ["O", "8d", 0.1215, 0.5654, 0.3826], ["O", "8d", 0.165, 0.0453, 0.9824], ["O", "8d", 0.2152, 0.6356, 0.0225]], "relaxed_in": "r²SCAN", "starting_structure": "a calculated one from the Materials Project"}, "ground_state": {"method": "r²SCAN", "program": "dft", "energy_above_hull_meV_per_atom": 0, "magnetic_order": "none"}, "notes_on_the_results": {"notes": ["By Löwdin's projections, B's p orbital along the axis of Vzz holds 0.58 electrons, and the two across it 0.57 each on average. These counts move charge from anions to cations, so they compare only between sites with like neighbours, and to about 0.03 electron. In our tests an imbalance of under 0.2 electron followed the gradient poorly."]}, "run_times": {"this_property": ["r²SCAN single point with electric field gradients (76 atoms, 60 k-points): 42 s on 16 vCPUs (AMD EPYC).", "r²SCAN single point (76 atoms, 60 k-points): 57 s on 16 vCPUs (AMD EPYC).", "Together these used 26 vCPU-minutes."]}}